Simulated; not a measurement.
{"formula": "Sr2Ag12In5", "space_group": "R-3m", "property": "optical response and colour of a metal", "method": {"name": "r²SCAN", "program": "dft", "known_error": "In our tests on 21 metals, its reflectance near 633 nm missed the measured one by 4 percentage points in the median, but by 19 to 28 in copper, TiN and AuAl₂, and in an earlier test by 38 in VN."}, "notes": ["The spectrum is that of independent particles, without local fields or spin–orbit coupling. The free electrons' damping isn't calculated, but taken as 0.1 eV. The transitions between bands are smeared by 0.1 eV, and their lifetimes, which would smooth peaks and dips, are left out.", "A reflectance is a flat surface's at normal incidence, and the colour is that of its mirror reflection in daylight. They and ε are means over polarisations. The film is free-standing and has that mean ε, and the sunlight is AM1.5G. The sphere is far smaller than the wavelength, and a value for a range is a mean over photon energy.", "r²SCAN puts the filled d bands of Ag too high, so any transitions from them begin too low, in a true metal by some tenths of an eV.", "The lowest plasmon is taken as the first energy at which ε₁ rises through zero with an ε₂ under 2, or under 5 if that zero is sharp. The strongest peak of energy loss can lie far higher. Over 8 eV ε₁ often grazes zero, so the plasmon can be many eV wide, and another zero could have counted. Its energy hasn't been tested against measurement."], "values": {"unscreened_plasma_energy_of_free_electrons_eV": 4.1, "polarisation_of_plasmon_and_onset": "none, as they are those of the mean ε", "lowest_plasmon_eV": 8.47, "interband_onset_eV": null, "reflectance_percent": {"450 nm": 62, "550 nm": 75, "633 nm": 80, "650 nm": 80}, "permittivity_at_633_nm": {"ε1": -19, "ε2": 12}, "interband_ε2": {"0.5 eV": 115, "0.75 eV": 92, "1 eV": 69, "1.25 eV": 39, "1.5 eV": 26, "2 eV": 11, "3 eV": 6.8, "5 eV": 4.0}, "plasmonic_quality_−ε1/ε2_at_633_nm": 1.6, "colour_CIELAB": {"L*": 90, "a*": 0, "b*": 10, "C*": 10}, "sunlight_absorbed_by_an_opaque_piece_percent": 24, "daylight_through_a_10_nm_film_percent": 34, "width_of_hyperbolic_range_eV": 0.0, "absorption_of_a_small_sphere_in_water_um2_per_um3": {"400 to 700 nm": 22, "700 to 1350 nm": 2.5}, "mean_interband_ε2_from_800_to_2500_nm": 65}, "structure": {"cell": {"a": 9.892, "c": 14.38}, "sites": [["Sr", "6c", 0, 0, 0.3463], ["Ag", "18f", 0.3054, 0, 0], ["Ag", "18h", 0.1632, 0.8368, 0.4856], ["In", "6c", 0, 0, 0.0979], ["In", "9d", 0.5, 0, 0.5]], "relaxed_in": "r²SCAN", "starting_structure": "a calculated one from the Alexandria database"}, "ground_state": {"method": "r²SCAN", "program": "dft", "energy_above_hull_meV_per_atom": 41, "magnetic_order": "none"}, "notes_on_the_results": {"notes": ["The free electrons' plasma energy is 4.10 eV (4.1 across c and 4.2 along c). With the transitions between bands, the lowest plasmon lies at 8.47 eV, where the mean ε₁ rises through zero and ε₂, with the free electrons' part, is 1.6.", "The mean ε₂ of the transitions between bands is already over 1 at 0.3 eV, the lowest energy that is looked at, so no onset is given. A clear window, in which it stays under 1 just above the plasmon, is looked for only where the plasmon lies under 5 eV.", "At 633 nm, depending on the polarisation, it reflects 80% across c and 78% along c, a contrast of 2 points.", "The absorption of a small sphere of it in water has no strong, clear peak between 0.5 and 5 eV, but rises to 115 μm² per μm³ by 5 eV. The sphere's plasmon needs ε₁ near −3.5 and a small ε₂."]}, "run_times": {"this_property": ["r²SCAN single point with independent-particle optics (19 atoms, 175 k-points, 284 bands, k·p interpolation between the k-points): 2.0 min on 16 vCPUs (Intel Xeon)."]}}